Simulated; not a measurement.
{"formula": "EuIrGe3", "space_group": "I4mm", "property": "the elastic constants, and the bulk, shear and Young's moduli", "method": {"name": "small strains, starting from the crystal as relaxed in vdW-DF2", "program": "VASP 6.6.1", "run_in": "vdW-DF2", "as_run": ["VASP strained the relaxed crystal, in vdW-DF2."], "in_general": "The cell is strained slightly along each independent direction, its atoms are relaxed, and the elastic constants are read from the stresses, in the ground state's own method and magnetic order. The moduli are Hill's means for a dense polycrystal at 0 K. They say how a perfect crystal gives at first, and nothing of when it yields or breaks. Our DFT code, VASP or ABINIT gives the forces and stresses, and our own scripts fit the constants to them. Outside our DFT code they also relax the atoms, and they correct VASP's stress for its cutoff."}, "notes": ["VASP strained the relaxed crystal, in vdW-DF2."], "structure": {"cell": {"a": 4.647, "c": 10.411}, "sites": [["Eu", "2a", 0, 0, 0], ["Ir", "2a", 0, 0, 0.3479], ["Ge", "2a", 0, 0, 0.5833], ["Ge", "4b", 0, 0.5, 0.2446]], "relaxed_in": "vdW-DF2", "starting_structure": "a calculated one from the Materials Project"}, "values": {"bulk_modulus_in_GPa": null, "shear_modulus_in_GPa": null, "Young's_modulus_in_GPa": null}, "notes_on_the_results": {"notes": ["Stiffness: no result. A strained cell's calculation didn't finish."]}, "run_times": {"this_calculation": ["The learned potential PET-OMat, finite-difference Hessian to precondition DFT's relaxation, 5 runs (10 atoms): 14 s each on 4 vCPUs (AMD EPYC), summing to 70 s.", "VASP, vdW-DF2 relaxation in a fixed cell for the elastic constants, 4 runs (10 atoms, 11×11×11 k-mesh, spin-polarised): from 2.3 h (3 steps) to 5.4 h (4 steps) on 16 vCPUs, summing to 15 h.", "VASP, vdW-DF2 relaxation in a fixed cell for the elastic constants, unfinished (10 atoms, 11×11×11 k-mesh, spin-polarised): 6.0 h on 16 vCPUs (AMD EPYC).", "Together these used 330 vCPU-hours."]}}